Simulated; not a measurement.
{"formula": "Sr3W2O9", "space_group": "C2/c", "property": "point defect", "of": {"defect": "V on W's site"}, "method": {"name": "DD-RSH-CAM supercell at one k-point, with the atoms held where r²SCAN left them after a search in PBEsol, and corrected for its size", "program": "VASP 6.6.1, with our DFT code for the band gap and the permittivities, and pydefect 0.10.1 for the correction", "known_error": "Only four levels of V to Ni in semiconductors were checked, which were 0.5 eV from measured ones on average and up to 1.2."}, "notes": ["Charges from +3 to −2 were calculated, in a supercell of 84 atoms whose images lie 9.7 Å apart. There, at one mean-value k-point, away from Γ, VASP relaxed 24 defect structures with PBEsol, and then, with r²SCAN, the best at each charge that the defect held. A relaxation stops, often at its first step in the second functional, once it is predicted to gain under 4 meV more in the first or 8 meV in the second, and that gain is counted. One that runs out of steps may have up to 50 meV left. The size correction (after Kumagai and Oba) uses a static permittivity of 20 to 72 by axis.", "This V has no valence electron left to give once the defect's charge is −1, so at +1 the further holes are on the host's atoms, some of which may have formed a new bond. Only the nearest neighbours are listed, so longer bonds may be left out.", "The remaining notes are on the crystal's structure and ground state.", "The measured crystal that matches it was made under high pressure, and may be only metastable at normal pressure.", "In a wide-gap oxide of Ti, V, Nb, Ta, Mo or W, the gap in r²SCAN is typically 0 to 15% below the measured edge of absorption, by our tests."], "caution": "Some of these results are doubtful; see the notes after them.", "structure": {"cell": {"a": 9.666, "b": 5.585, "c": 13.778, "beta": 103.15}, "sites": [["Sr", "4e", 0, 0.2405, 0.25], ["Sr", "8f", 0.1036, 0.2517, 0.5629], ["W", "8f", 0.1988, 0.259, 0.844], ["O", "4e", 0, 0.7472, 0.25], ["O", "8f", 0.1163, 0.2061, 0.0906], ["O", "8f", 0.1202, 0.4829, 0.9124], ["O", "8f", 0.158, 0.0075, 0.4061], ["O", "8f", 0.2441, 0.4295, 0.2614]], "relaxed_in": "r²SCAN", "starting_structure": "a measured one from the Crystallography Open Database"}, "values": {"host_band_gap_eV": 5.46, "stable_charges": [3, 2, 1, 0, -1, -2], "transition_levels": [{"charges": "+3/+2", "above_valence_band_eV": 0.06, "below_conduction_band_eV": 5.4}, {"charges": "+2/+1", "above_valence_band_eV": 1.44, "below_conduction_band_eV": 4.02}, {"charges": "+1/0", "above_valence_band_eV": 2.24, "below_conduction_band_eV": 3.22}, {"charges": "0/-1", "above_valence_band_eV": 2.29, "below_conduction_band_eV": 3.16}, {"charges": "-1/-2", "above_valence_band_eV": 3.28, "below_conduction_band_eV": 2.18}]}, "ground_state": {"method": "r²SCAN", "program": "our DFT code", "energy_above_hull_meV_per_atom": 17, "magnetic_order": "none"}, "notes_on_the_results": {"notes": ["VASP then ran DD-RSH-CAM on six of the defect's structures and on the perfect cell, with the atoms held. Those are the states that were stable in r²SCAN or might become so, and the hybrid hasn't tested any other charge. The valence-band top is the perfect cell's highest level, moved by r²SCAN's step from its k-point to the true top, and the gap of 5.5 eV is DD-RSH-CAM's by our DFT code. These values leave out spin–orbit coupling, which narrows the ground state's gap by 0.07 eV. DD-RSH-CAM's share of exact exchange falls from 100% at short range to 23% at long range, which is the inverse of the crystal's electronic permittivity, and is half way between at 0.3 Å. Where a band edge is made of d levels whose shell isn't full, DD-RSH-CAM's gap can be far too wide: by 1 to 3 eV in the monoxides from MnO to NiO (Liu et al., 2020, J. Phys.: Condens. Matter 32, 015502). In our tests it is 0.7 eV too wide in TiO₂, whose shell is empty, and in LiCoO₂, whose cobalt has no moment, it is 6.5 eV where HSE06 gives 4.2.", "As the Fermi level rises through the gap, the defect's charge goes from +3 to +2, then +1, then 0, then −1, then −2. (+3/+2) lies 0.06 eV above the valence-band top and 5.40 eV below the conduction-band bottom. (+2/+1) lies 1.44 eV above the valence-band top and 4.02 eV below the conduction-band bottom. (+1/0) lies 2.24 eV above the valence-band top and 3.22 eV below the conduction-band bottom. (0/−1) lies 2.29 eV above the valence-band top and 3.16 eV below the conduction-band bottom. (−1/−2) lies 3.28 eV above the valence-band top and 2.18 eV below the conduction-band bottom.", "Counting from the valence-band top, the study from r²SCAN's energies, in HSE06's gap of 4.3 eV, has (+3/+2) at 0.66 eV; (+2/+1) at 0.96 eV; (+1/−1) at 1.19 eV; (−1/−2) at 3.71 eV. That puts (+3/+2) 3.64 eV, (+2/+1) 3.34 eV, (+1/−1) 3.10 eV and (−1/−2) 0.58 eV below HSE06's conduction-band bottom.", "At a charge of −1, it has 6 O at 1.71 to 2.34 Å, where W had 6 O at 1.80 to 2.18 Å. At a charge of −2, with one unpaired electron and 94% of the atoms' spin on one V, it has 6 O at 1.78 to 2.30 Å, where W had 6 O at 1.80 to 2.18 Å. At a charge of 0, with one unpaired electron and 80% of the atoms' spin on two O, it has 5 O at 1.69 to 2.06 Å, where W had 6 O at 1.80 to 2.18 Å (of which 1 O is now 2.68 Å away), and lies 0.3 Å off the site. At a charge of +1, it has 5 O at 1.67 to 1.92 Å, where W had 6 O at 1.80 to 2.18 Å (of which 1 O is now 2.55 Å away), and lies 0.3 Å off the site, and 4 O atoms have moved 0.7 to 0.9 Å off their sites. At a charge of +2, with one unpaired electron and 82% of the atoms' spin on two O, it has 5 O at 1.66 to 1.99 Å, where W had 6 O at 1.80 to 2.18 Å (of which 1 O is now 2.41 Å away), and lies 0.3 Å off the site, and 2 O atoms have moved 0.7 to 0.9 Å off their sites.", "At a charge of +2, DD-RSH-CAM leaves a force of 2.9 eV/Å, net of any in the perfect cell, on an atom, so that state might gain up to some tenths of an eV by relaxing.", "Where V has a partly filled d or f shell, its levels are less sure, since its structures and spins are r²SCAN's, and a hybrid too can misplace such a shell. That near the valence-band top, and at so high a charge, (+3/+2) may not lie in the gap at all, given the error of the correction for the cell's size.", "The charge 0 is stable by only 0.02 eV, which is within this method's error, so it may not be stable at all. In the study in r²SCAN, the last hole at a charge of +3 is bound hardly more deeply, if at all, than one that traps itself in the perfect crystal, which gains 0.78 eV with its self-interaction avoided. So it may belong or pass to the host, and that charge may not be stable."]}, "run_times": {"this_property": ["Our DFT code, r²SCAN DFPT permittivity and Born charges with their ground state (28 atoms, 30 k-points, further k-points of its own for the field's response): 34 s on 16 vCPUs (AMD EPYC).", "Our DFT code, RPA@r²SCAN dielectric matrix at one q-point with its ground state (28 atoms, 3 k-points, 1,511 empty bands, 150 eV screening cutoff): 60 s on 16 vCPUs (AMD EPYC).", "Our DFT code, DD-RSH-CAM single point (28 atoms, 15 k-points): 94 s on 16 vCPUs (AMD EPYC).", "Our DFT code, DD-RSH-CAM's screened stand-in single point with band energies (28 atoms, 15 k-points, bands at 5 k-points): 2.9 min on 16 vCPUs (AMD EPYC).", "Our DFT code, r²SCAN single point (28 atoms, 30 k-points): 15 s on 4 vCPUs (Intel Xeon 6975P-C).", "Our DFT code, HSE06 single point with band energies (28 atoms, 15 k-points, bands at 5 k-points): 2.0 min on 16 vCPUs (AMD EPYC).", "Our DFT code, r²SCAN single point with band energies (28 atoms, 54 k-points, bands at 4 k-points): 16 s on 4 vCPUs (AMD EPYC 9R45).", "Our DFT code, r²SCAN DFPT Γ-point phonons, permittivity and Born charges with their ground state (28 atoms, 30 k-points, further k-points of its own for the field's response): 6 s on one H100 GPU.", "Our DFT code, r²SCAN DFPT Γ-point phonons with their ground state (28 atoms, 120 k-points): 3.7 min on 16 vCPUs (Intel Xeon).", "pydefect, finite-size charge corrections, 30 runs: 2 to 4 s each on 4 vCPUs, summing to 75 s.", "Its runs, timed or not, include those on the perfect crystal, and the semilocal search for the defect's structures."]}}